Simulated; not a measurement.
{"material": "amorphous SiO₂/largely crystalline HfO₂ with an oxide layer of 50% Dy and 50% Ra", "family": "dipole layers between amorphous silica and largely crystalline hafnia", "design": {"dopant": "Dy", "codopant": "Ra", "share": 50}, "added_cations_1e14_per_cm2": {"Dy": 3.63, "Ra": 3.63}, "method": "Learned potentials made this structure. NEP89 quenched the two films, and PET-MAD relaxed them, and then, with every mass set to 25 u, melted the middle of the stack at 5000 K, held it at 3200 K for 4.5 ps, cooled it to 1400 K in 9 ps and then to 100 K, and relaxed it. r²SCAN in our DFT code at 500 eV (PAW, Γ point, dipole correction) then relaxed it for up to 12 steps, towards 0.12 eV/Å. Atoms tagged 0 stayed where the potentials put them, and those tagged 2 moved as one body. The undoped stacks' and crystalline oxides' values were calculated beforehand in our DFT code, with the same PAW files. A threshold shift is the vacuum step of a blank, which is the same stack with a layer of HfO₂, less this stack's. The learned potential is poor for open 4f shells, so it melted Y in place of Dy, and only the DFT relaxation tells the two apart. There Dy is trivalent, with its 4f electrons held in the core, so their levels are left out of the gap.", "check_against_measurements": "This method missed its check: for six elements, differences between mean shifts were 0.32 V off, where 0.25 was allowed and predicting no change gives 0.44. That supports a large change's direction, and not its size. The other quantities are unchecked. Measured with Dy alone, in other stacks: about −0.25 V from a 1 nm cap, of which an unknown share reached the interface (Van Elshocht et al., Journal of Vacuum Science and Technology B 27, 209, 2009). No measured shift was compared for Ra.", "limits": "There is no silicon channel, gate metal or fixed charge, and the layer was put at the interface by hand. The potentials have no explicit long-range electrostatics. PET-MAD's energies favour large dipoles more than r²SCAN's do, so it probably exaggerates differences between layers. The slab's free faces can set its gap. The melt's height is fixed by an assumed volume for each oxide, which the added thickness mostly repeats.", "note": "This is one small glass. Its step scatters from glass to glass by 0.6 to 1.2 V, depending on the layer, so only the mean of many is a prediction. A state's shares are as our DFT code divides it among the atoms, and another division would give other shares.", "caution": "Some of these results are doubtful; see the notes after them.", "zero_of_the_shifts": "The blank only adds HfO₂ to HfO₂, which should shift nothing, yet its vacuum step lies 0.26 ± 0.05 V from that of the stack with no layer, for an unknown cause. So the zero of these shifts is unsure by about that much, and those from the blank were mostly more negative than the measured ones.", "threshold_shift_of_all_cells_V": {"mean": -0.805, "standard_error": 0.084, "cells": 126, "mean_from_the_stack_with_no_layer": -0.534}, "r2SCAN": {"vacuum_step_hafnia_less_silica_eV": -2.324, "slab_gap_eV": 3.242, "highest_filled_state_shares": {"O": 0.95, "Si": 0.03, "Hf": 0.0, "Ra": 0.0, "Dy": 0.01}, "lowest_empty_state_shares": {"O": 0.4, "Si": 0.0, "Hf": 0.6, "Ra": 0.0, "Dy": 0.0}, "threshold_shift_V": 1.358, "largest_force_left_eV_per_angstrom": 0.107, "dopants": {"Dy": {"effective_coordination_number": 4.67, "oxygen_bond_angstrom": 2.234, "share_of_its_oxygens_on_Si": 0.74, "share_of_its_oxygens_on_Hf": 0.21}, "Ra": {"effective_coordination_number": 6.9, "oxygen_bond_angstrom": 2.867, "share_of_its_oxygens_on_Si": 0.48, "share_of_its_oxygens_on_Hf": 0.48}}, "Si_O_Si_bridges": 42, "oxygens_on_one_Si": 12, "O_O_bonds": 0}, "HSE06_on_that_structure": {"vacuum_step_hafnia_less_silica_eV": -2.518, "slab_gap_eV": 4.231}, "structure_from_the_learned_potentials": {"cell_angstrom": [10.5, 10.5, 30.0], "elements": "O Si Si Si O O O Si O O O O O O O Si O O Si Si O O Si O O Si O O Si O Si O Si O Si O O O Si O O O O O Si Si O O O Si O O O O Si O O Si O O O O O Si O Si O Si Si Si O O O O Hf O O O Hf Hf O Hf O Hf Hf O O Hf O O O O Hf O O O O Hf Hf O O O Hf O O Hf O O O O Hf O Hf Hf O O Hf Hf Hf O O O O O O O O O Hf O O Hf Hf Hf Hf O O O O Hf O O O O Ra Dy Ra Ra O O O O O Ra Dy O Dy O O O O Dy", "tags": "000101011001010100111011011100010111100000010000100101010111101011000101121212111112222212121112122222221121222112121211212212111121221211222111111111111111111111", "positions_angstrom": [[7.743, 0.365, 5.738], [9.655, 6.299, 8.357], [7.18, 1.645, 6.613], [8.274, 7.268, 11.068], [1.966, 5.513, 5.94], [2.432, 3.339, 9.849], [10.245, 7.582, 7.572], [2.856, 9.629, 10.382], [4.424, 3.091, 12.118], [6.762, 8.245, 5.544], [7.498, 1.3, 8.191], [0.375, 1.468, 13.441], [8.402, 5.485, 7.706], [6.336, 9.522, 12.464], [0.429, 5.288, 8.278], [9.658, 0.607, 14.155], [3.124, 0.401, 6.965], [3.268, 7.054, 7.702], [2.795, 7.671, 12.625], [1.953, 4.935, 13.614], [6.634, 7.532, 10.857], [9.973, 4.476, 5.987], [4.134, 2.769, 13.659], [4.475, 7.583, 12.484], [5.882, 6.712, 7.531], [7.656, 6.195, 13.704], [8.846, 8.698, 11.565], [7.37, 10.363, 10.311], [1.796, 0.036, 7.834], [5.55, 1.588, 6.414], [4.544, 6.226, 8.289], [2.185, 8.553, 11.418], [3.195, 3.532, 8.381], [9.1, 6.756, 9.796], [10.454, 2.739, 12.45], [8.954, 1.631, 15.186], [8.457, 6.218, 12.257], [1.057, 1.199, 8.729], [6.973, 10.341, 8.74], [4.412, 6.795, 5.404], [4.245, 4.676, 7.907], [9.366, 8.758, 5.552], [4.045, 2.17, 8.49], [3.394, 4.267, 14.112], [7.913, 9.271, 6.133], [8.308, 4.665, 6.309], [7.144, 5.593, 5.505], [2.264, 9.379, 8.88], [2.507, 6.042, 12.49], [2.872, 6.86, 6.125], [5.365, 10.351, 8.382], [4.584, 6.171, 9.898], [7.734, 9.245, 7.781], [4.458, 9.304, 10.567], [6.051, 6.814, 5.919], [0.318, 2.252, 10.956], [7.751, 3.126, 6.283], [7.818, 9.918, 11.831], [10.435, 9.879, 14.851], [1.263, 5.476, 14.932], [2.363, 8.173, 14.051], [1.903, 3.441, 7.369], [8.568, 5.338, 14.732], [0.908, 4.65, 6.846], [8.975, 3.173, 12.77], [5.471, 8.49, 11.526], [0.64, 10.018, 6.863], [0.274, 8.526, 6.372], [4.538, 0.976, 7.532], [1.632, 1.904, 10.094], [1.712, 7.989, 5.734], [8.509, 0.3, 12.981], [6.382, 2.273, 18.987], [2.168, 5.764, 22.774], [10.159, 2.273, 20.49], [10.141, 2.269, 22.568], [7.508, 3.697, 16.818], [2.169, 9.264, 22.777], [5.076, 2.297, 20.53], [4.798, 5.594, 20.488], [5.842, 5.59, 18.778], [9.772, 5.812, 20.38], [0.543, 9.284, 18.843], [3.635, 9.263, 24.175], [6.299, 0.52, 23.073], [7.414, 2.271, 22.775], [4.886, 5.769, 22.591], [6.299, 7.518, 23.073], [8.437, 5.959, 18.723], [4.93, 0.517, 24.547], [0.626, 5.725, 18.823], [7.745, 4.02, 24.592], [9.755, 9.191, 20.411], [2.817, 3.97, 17.434], [6.276, 5.353, 13.419], [7.412, 9.27, 22.778], [2.086, 7.628, 17.035], [3.634, 2.263, 24.175], [8.891, 2.268, 24.156], [10.184, 7.519, 24.522], [7.743, 0.521, 24.59], [10.14, 5.768, 22.568], [3.634, 5.763, 24.173], [4.886, 9.269, 22.592], [0.657, 7.502, 20.828], [1.922, 0.329, 19.026], [2.486, 7.513, 24.591], [0.841, 0.479, 20.908], [2.487, 4.013, 24.591], [4.93, 7.515, 24.548], [1.055, 0.514, 23.056], [3.131, 6.136, 19.527], [1.755, 7.547, 18.913], [1.055, 4.013, 23.053], [5.835, 9.373, 18.924], [2.486, 0.513, 24.596], [7.356, 4.183, 18.626], [8.891, 5.767, 24.155], [2.074, 4.254, 19.19], [6.151, 4.068, 20.959], [10.185, 4.015, 24.524], [8.607, 7.491, 20.709], [10.182, 0.518, 24.523], [4.93, 4.017, 24.549], [5.662, 7.516, 20.735], [4.887, 2.27, 22.592], [6.084, 0.492, 20.963], [8.897, 0.733, 20.062], [4.696, 9.461, 20.493], [2.977, 9.017, 19.644], [2.169, 2.262, 22.777], [7.078, 7.511, 18.911], [1.054, 7.514, 23.053], [8.89, 9.268, 24.155], [7.271, 0.3, 18.809], [7.414, 5.769, 22.776], [8.406, 9.083, 18.795], [0.776, 4.089, 20.948], [7.745, 7.518, 24.59], [6.299, 4.019, 23.074], [10.14, 9.268, 22.568], [3.759, 0.9, 19.83], [1.054, 2.325, 18.991], [8.904, 3.779, 19.958], [4.698, 1.769, 16.744], [6.51, 9.214, 15.53], [4.118, 6.206, 16.184], [0.66, 2.978, 16.1], [3.162, 1.625, 14.289], [4.481, 9.707, 15.561], [5.517, 2.711, 14.522], [7.036, 0.36, 16.915], [3.679, 3.767, 20.333], [10.098, 7.318, 15.757], [7.648, 3.338, 14.53], [6.601, 7.622, 17.028], [2.434, 10.128, 15.046], [2.53, 0.682, 10.786], [2.179, 0.602, 17.1], [7.494, 7.692, 14.279], [1.077, 3.87, 12.823], [4.733, 5.192, 11.818]]}, "structure_after_r2SCAN": {"cell_angstrom": [10.5, 10.5, 30.0], "elements": "O Si Si Si O O O Si O O O O O O O Si O O Si Si O O Si O O Si O O Si O Si O Si O Si O O O Si O O O O O Si Si O O O Si O O O O Si O O Si O O O O O Si O Si O Si Si Si O O O O Hf O O O Hf Hf O Hf O Hf Hf O O Hf O O O O Hf O O O O Hf Hf O O O Hf O O Hf O O O O Hf O Hf Hf O O Hf Hf Hf O O O O O O O O O Hf O O Hf Hf Hf Hf O O O O Hf O O O O Ra Dy Ra Ra O O O O O Ra Dy O Dy O O O O Dy", "tags": "000101011001010100111011011100010111100000010000100101010111101011000101121212111112222212121112122222221121222112121211212212111121221211222111111111111111111111", "positions_angstrom": [[7.743, 0.365, 5.738], [9.655, 6.299, 8.357], [7.18, 1.645, 6.613], [8.246, 7.272, 11.05], [1.966, 5.513, 5.94], [2.422, 3.351, 9.839], [10.245, 7.582, 7.572], [2.834, 9.642, 10.376], [4.354, 2.972, 11.918], [6.762, 8.245, 5.544], [7.498, 1.3, 8.191], [0.246, 1.464, 13.354], [8.402, 5.485, 7.706], [6.258, 9.48, 12.451], [0.429, 5.288, 8.278], [9.551, 0.634, 14.123], [3.124, 0.401, 6.965], [3.268, 7.054, 7.702], [2.736, 7.642, 12.563], [1.941, 4.921, 13.508], [6.615, 7.546, 10.809], [9.973, 4.476, 5.987], [4.061, 2.658, 13.459], [4.413, 7.541, 12.444], [5.882, 6.712, 7.531], [7.57, 6.136, 13.641], [8.796, 8.71, 11.568], [7.333, 10.376, 10.314], [1.796, 0.036, 7.834], [5.55, 1.588, 6.414], [4.544, 6.226, 8.289], [2.136, 8.567, 11.388], [3.195, 3.532, 8.381], [9.102, 6.779, 9.788], [10.346, 2.748, 12.381], [8.879, 1.677, 15.152], [8.422, 6.208, 12.221], [1.057, 1.199, 8.729], [6.973, 10.341, 8.74], [4.412, 6.795, 5.404], [4.245, 4.676, 7.907], [9.366, 8.758, 5.552], [4.045, 2.17, 8.49], [3.4, 4.218, 13.882], [7.913, 9.271, 6.133], [8.308, 4.665, 6.309], [7.144, 5.593, 5.505], [2.264, 9.379, 8.88], [2.43, 6.024, 12.358], [2.872, 6.86, 6.125], [5.365, 10.351, 8.382], [4.575, 6.191, 9.892], [7.734, 9.245, 7.781], [4.425, 9.295, 10.553], [6.051, 6.814, 5.919], [0.283, 2.283, 10.9], [7.751, 3.126, 6.283], [7.736, 9.905, 11.829], [10.33, 9.903, 14.792], [1.357, 5.518, 14.849], [2.269, 8.124, 13.986], [1.903, 3.441, 7.369], [8.475, 5.268, 14.664], [0.908, 4.65, 6.846], [8.851, 3.153, 12.652], [5.416, 8.439, 11.49], [0.64, 10.018, 6.863], [0.274, 8.526, 6.372], [4.538, 0.976, 7.532], [1.618, 1.918, 10.086], [1.712, 7.989, 5.734], [8.353, 0.289, 13.018], [6.071, 2.408, 18.855], [1.801, 5.93, 22.632], [9.86, 2.433, 20.329], [9.774, 2.434, 22.426], [7.123, 3.771, 16.696], [1.802, 9.43, 22.635], [4.754, 2.456, 20.374], [4.491, 5.765, 20.328], [5.542, 5.76, 18.635], [9.468, 5.958, 20.201], [0.243, 9.453, 18.713], [3.267, 9.429, 24.033], [5.932, 0.686, 22.931], [7.047, 2.437, 22.634], [4.519, 5.935, 22.449], [5.932, 7.684, 22.931], [8.137, 6.089, 18.573], [4.562, 0.683, 24.406], [0.337, 5.913, 18.662], [7.378, 4.186, 24.45], [9.453, 9.358, 20.258], [2.627, 4.116, 17.364], [6.228, 5.262, 13.298], [7.044, 9.436, 22.636], [1.849, 7.913, 16.935], [3.267, 2.428, 24.033], [8.524, 2.434, 24.014], [9.816, 7.684, 24.38], [7.376, 0.687, 24.448], [9.772, 5.933, 22.426], [3.266, 5.929, 24.031], [4.519, 9.434, 22.45], [0.35, 7.669, 20.71], [1.635, 0.496, 18.868], [2.119, 7.678, 24.449], [0.515, 0.648, 20.79], [2.119, 4.179, 24.449], [4.562, 7.68, 24.406], [0.687, 0.679, 22.914], [2.828, 6.311, 19.396], [1.468, 7.729, 18.783], [0.687, 4.179, 22.911], [5.545, 9.538, 18.776], [2.119, 0.679, 24.454], [7.034, 4.322, 18.478], [8.524, 5.933, 24.013], [1.799, 4.43, 19.042], [5.834, 4.227, 20.822], [9.818, 4.181, 24.382], [8.321, 7.632, 20.561], [9.815, 0.684, 24.381], [4.562, 4.183, 24.407], [5.352, 7.685, 20.622], [4.52, 2.436, 22.45], [5.743, 0.662, 20.855], [8.599, 0.911, 19.885], [4.408, 9.624, 20.333], [2.666, 9.194, 19.556], [1.802, 2.428, 22.635], [6.798, 7.655, 18.734], [0.686, 7.68, 22.911], [8.523, 9.434, 24.014], [6.996, 0.442, 18.607], [7.046, 5.934, 22.634], [8.113, 9.238, 18.68], [0.448, 4.256, 20.815], [7.377, 7.684, 24.448], [5.932, 4.185, 22.932], [9.772, 9.434, 22.426], [3.463, 1.076, 19.646], [0.759, 2.481, 18.843], [8.6, 3.921, 19.793], [4.464, 1.925, 16.597], [6.352, 9.31, 15.285], [3.876, 6.519, 16.007], [0.601, 3.032, 15.874], [3.028, 1.589, 14.125], [4.301, 9.602, 15.426], [5.452, 2.524, 14.287], [6.815, 0.459, 16.725], [3.364, 3.946, 20.231], [10.008, 7.346, 15.533], [7.507, 3.292, 14.432], [6.385, 7.808, 16.875], [2.271, 10.116, 14.975], [2.509, 0.695, 10.781], [1.974, 0.699, 16.97], [7.351, 7.628, 14.204], [0.952, 3.873, 12.832], [4.661, 5.092, 11.763]]}, "notes_on_the_results": {"known_limit": "Where our DFT code holds a lanthanide's 4f shell in the core, it uses pslibrary's PAW files with an added f projector. That projector was set by agreement with VASP, so a repeat in VASP isn't wholly independent. "}, "run_times": ["melt and quench of 2 cells with the learned potential PET-MAD, 64 runs (162 atoms): 3,016 to 5,166 s each on 4 vCPUs (AMD EPYC, Intel Xeon).", "r²SCAN relaxation in our DFT code, 126 runs (162 atoms): 286 to 3,027 s each on 16 vCPUs (AMD EPYC, Intel Xeon).", "HSE06 single point in our DFT code, 4 runs (162 atoms): 567 to 840 s each on 16 vCPUs (AMD EPYC)."]}